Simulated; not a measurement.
{"formula": "La2YScSb4", "space_group": "P2/m", "property": "relaxed structure and formation energy", "method": {"name": "r²SCAN+rVV10", "program": "dft"}, "notes": ["A learned potential took the relaxation's first steps, and DFT finished it. No distortion of lower symmetry was looked for, except any that an order of spins or orbitals brings, so the crystal may be unstable against one.", "The values with spin–orbit coupling rest on a further run, with no atom moved. All the others leave it out.", "The hull is built from a list of measured and predicted phases of these elements, in the same method. Most of those were relaxed by a learned potential and then loosely by DFT, which in a few left the potential's cell as it was.", "In our tests the cohesive energies of 22 transition metals missed by 0.4 eV per atom on average, and a compound carries its elements' errors in proportion.", "The states at the Fermi level are averaged over about 0.1 eV.", "A label such as La1 counts that element's sites, in the structure's order.", "Our list of phases has no other structure of this formula, so none was compared."], "structure": {"cell": {"a": 7.671, "b": 4.45, "c": 7.705, "beta": 109.59}, "sites": [["La", "1a", 0, 0, 0], ["La", "1f", 0, 0.5, 0.5], ["Y", "1e", 0.5, 0.5, 0], ["Sc", "1g", 0.5, 0, 0.5], ["Sb", "2m", 0.2684, 0, 0.7497], ["Sb", "2n", 0.2731, 0.5, 0.2641]], "relaxed_in": "r²SCAN+rVV10", "before_relaxation": {"source": "a calculated one from the Alexandria database", "space_group": "P2/m", "cell": {"a": 7.684, "b": 4.469, "c": 7.733, "beta": 109.62}, "sites": [["La", "1a", 0, 0, 0], ["La", "1f", 0, 0.5, 0.5], ["Y", "1e", 0.5, 0.5, 0], ["Sc", "1g", 0.5, 0, 0.5], ["Sb", "2m", 0.268, 0, 0.7494], ["Sb", "2n", 0.273, 0.5, 0.2643]]}}, "values": {"formation_energy_eV_per_atom": -1.366, "energy_above_hull_meV_per_atom": 27, "cohesive_energy_eV_per_atom": 4.89, "band_gap_eV": 0.0, "states_at_fermi_level_per_eV_per_atom": 0.11, "unenhanced_sommerfeld_coefficient_mJ_per_K2_per_mol_of_atoms": 0.26, "density_g_per_cm3": 6.02, "volume_Å3_per_atom": 30.98, "magnetic_order": "none", "formation_energy_with_spin_orbit_eV_per_atom": -1.37, "band_gap_with_spin_orbit_eV": 0.0, "states_at_fermi_level_with_spin_orbit_per_eV_per_atom": 0.12, "dimensions_of_bonding": 3, "is_polar": false, "nearest_neighbours_Å": {"Sc–Sb": 3.02, "Y–Sb": 3.09, "La–Sb": 3.2}, "neighbours": {"La1": "6 Sb at 3.26 Å [octahedron, angles 86 to 94°]", "La2": "6 Sb at 3.20 Å [octahedron, angles 86 to 94°]", "Y": "6 Sb at 3.09 Å [octahedron, angles 86 to 94°]", "Sc": "6 Sb (2 at 3.02 and 4 at 3.03 Å) [octahedron, angles 85 to 95°]", "Sb1": "1 Sc at 3.02 Å, 2 Y at 3.09 Å and 3 La (2 at 3.20 and 1 at 3.26 Å)", "Sb2": "2 Sc at 3.03 Å, 1 Y at 3.09 Å and 3 La (1 at 3.20 and 2 at 3.26 Å)"}, "lowest_mixture_of_other_formulas": [{"formula": "LaSb", "space_group": "Fm-3m", "share_of_atoms": 0.5, "formation_energy_eV_per_atom": -1.52, "structure_is_from": "the Materials Project"}, {"formula": "ScSb", "space_group": "Fm-3m", "share_of_atoms": 0.25, "formation_energy_eV_per_atom": -1.13, "structure_is_from": "the Materials Project"}, {"formula": "YSb", "space_group": "Fm-3m", "share_of_atoms": 0.25, "formation_energy_eV_per_atom": -1.405, "structure_is_from": "the Materials Project"}], "energy_above_that_mixture_meV_per_atom": 27}, "notes_on_the_results": {"notes": ["The formation energy is relative to double hcp La, hcp Y (ferromagnetic in r²SCAN+rVV10, unlike the real metal; the moments lower that metal by about 40 meV per Y atom), hcp Sc (ferromagnetic in r²SCAN+rVV10, unlike the real metal; the moments lower that metal by about 40 meV per Sc atom) and rhombohedral Sb.", "No lower state came from starting with parallel spins.", "It has no gap, as the valence and conduction bands overlap, by at least 0.59 eV.", "With spin–orbit coupling it has no gap, as the valence and conduction bands overlap by at least 0.79 eV. Without it there is none, as they overlap by at least 0.59 eV. The two overlaps come from different k-points, so a change in them needn't all be the coupling's."], "on_the_method": {"known_error": "On compounds with a large volume per atom in our tests, it missed measured formation enthalpies by 0.06 eV per atom and volumes by 1.7% on average. Its competing phases and elements may have used any of our builds. Put on one zero, their energies agreed within 0.13 meV per atom in nine of ten, but about one magnetic run in fifty ended in another state."}}, "run_times": {"relaxation_and_ground_state": ["The learned potential PET-MAD, first guess at the structure, which DFT may not use (8 atoms): 11 s on 4 vCPUs (AMD EPYC).", "r²SCAN+rVV10 single point, 2 runs (8 atoms): 13 s (120 k-points, light settings) and 15 s (36 k-points, spin-polarised) on 4 vCPUs (AMD EPYC).", "r²SCAN+rVV10 single point, 3 runs (8 atoms): from 8 s (120 k-points, spin-polarised, light settings) to 15 s (378 k-points) on 16 vCPUs (AMD EPYC), summing to 33 s.", "r²SCAN+rVV10 relaxation (8 atoms, 144 k-points, 5 steps): 12 s on 16 vCPUs (AMD EPYC).", "r²SCAN+rVV10 single point with band energies, 3 runs (8 atoms, 200 k-points): from 7 s (bands at 17 k-points) to 12 s (bands at 265 k-points) on 16 vCPUs (AMD EPYC), summing to 27 s.", "r²SCAN+rVV10 single point with density of states (8 atoms, 80 k-points, 640-point k-mesh for the density of states): 10 s on 16 vCPUs (AMD EPYC).", "r²SCAN+rVV10+SOC single point with density of states (8 atoms, 80 k-points, 640-point k-mesh for the density of states): 57 s on 16 vCPUs (AMD EPYC).", "r²SCAN+rVV10+SOC single point with band energies (8 atoms, 80 k-points, bands at 13 k-points): 12 s on 16 vCPUs (AMD EPYC).", "Together these used 43 vCPU-minutes."]}}